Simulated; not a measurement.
{"formula": "Pt2ZnGa3", "space_group": "Pmc2_1", "property": "optical response and colour of a metal", "method": {"name": "r²SCAN", "program": "dft", "known_error": "In our tests on 21 metals, its reflectance near 633 nm missed the measured one by 4 percentage points in the median, but by 19 to 28 in copper, TiN and AuAl₂, and in an earlier test by 38 in VN."}, "notes": ["The spectrum is that of independent particles, without local fields or spin–orbit coupling. The free electrons' damping isn't calculated, but taken as 0.1 eV. The transitions between bands are smeared by 0.1 eV, and their lifetimes, which would smooth peaks and dips, are left out.", "A reflectance is a flat surface's at normal incidence, and the colour is that of its mirror reflection in daylight. They and ε are means over polarisations. The film is free-standing and has that mean ε, and the sunlight is AM1.5G. The sphere is far smaller than the wavelength, and a value for a range is a mean over photon energy.", "The lowest plasmon is taken as the first energy at which ε₁ rises through zero with an ε₂ under 2, or under 5 if that zero is sharp. The strongest peak of energy loss can lie far higher. Over 8 eV ε₁ often grazes zero, so the plasmon can be many eV wide, and another zero could have counted. Its energy hasn't been tested against measurement."], "structure": {"cell": {"a": 3.92, "b": 8.286, "c": 5.712}, "sites": [["Pt", "2a", 0, 0.0854, 0], ["Pt", "2b", 0.5, 0.4024, 0.486], ["Zn", "2a", 0, 0.4192, 0.7994], ["Ga", "2a", 0, 0.219, 0.3954], ["Ga", "2b", 0.5, 0.0968, 0.68], ["Ga", "2b", 0.5, 0.2928, 0.0645]], "relaxed_in": "r²SCAN", "starting_structure": "a calculated one from the Alexandria database"}, "values": {"unscreened_plasma_energy_of_free_electrons_eV": 4.99, "least_unscreened_plasma_energy_over_polarisations_eV": 3.93, "polarisation_of_plasmon_and_onset": "along a", "lowest_plasmon_eV": 16.92, "interband_onset_eV": null, "reflectance_percent": {"450 nm": 53, "550 nm": 53, "633 nm": 52, "650 nm": 53}, "permittivity_at_633_nm": {"ε1": 3.1, "ε2": 21}, "interband_ε2": {"0.5 eV": 37, "0.75 eV": 29, "1 eV": 33, "1.25 eV": 23, "1.5 eV": 22, "2 eV": 20, "3 eV": 17, "5 eV": 8.6}, "colour_CIELAB": {"L*": 78, "a*": -1, "b*": 0, "C*": 1}, "sunlight_absorbed_by_an_opaque_piece_percent": 42, "daylight_through_a_10_nm_film_percent": 21, "width_of_hyperbolic_range_eV": 0.0, "absorption_of_a_small_sphere_in_water_um2_per_um3": {"400 to 700 nm": 12, "700 to 1350 nm": 5.1}, "mean_interband_ε2_from_800_to_2500_nm": 28}, "ground_state": {"method": "r²SCAN", "program": "dft", "energy_above_hull_meV_per_atom": 48, "magnetic_order": "none"}, "notes_on_the_results": {"notes": ["The free electrons' plasma energy is 4.99 eV (6.4 along a, 3.9 along b and 4.3 along c). The plasmon is given for light polarised along a, where the crystal conducts best. That polarisation's ε₁ first rises through zero at 1.96 eV, but with an ε₂ of 16 that is too damped to count as a plasmon. The lowest zero that is sharp, or has little loss, is the plasmon at 16.92 eV.", "For light polarised along a, the ε₂ of the transitions between bands is already over 1 at 0.3 eV, the lowest energy that is looked at, so no onset is given. A clear window, in which it stays under 1 just above the plasmon, is looked for only where the plasmon lies under 5 eV.", "At 633 nm, by axis, ε is 0.00 + 16i along a, 11 + 18i along b and −1.6 + 28i along c. Depending on the polarisation, it reflects 50% along a, 46% along b and 60% along c, a contrast of 13 points by the unrounded values.", "The absorption of a small sphere of it in water has no strong, clear peak between 0.5 and 5 eV, but rises to 61 μm² per μm³ by 5 eV. The sphere's plasmon needs ε₁ near −3.5 and a small ε₂.", "From 0.71 eV to 3.69 eV, ε₁ is negative for one polarisation and positive for another. But to count as hyperbolic it has to be larger in size than ε₂ in both, and no such range is 0.05 eV wide. Within that stretch it comes nearest at 1.42 eV, where ε is −14 + 20i along a, 9.6 + 14i along b and 6.8 + 32i along c."]}, "run_times": {"this_property": ["r²SCAN single point with independent-particle optics (12 atoms, 320 k-points, 160-point k-mesh for the optics, 166 bands, k·p interpolation between the k-points): 2.9 min on 4 vCPUs (AMD EPYC)."]}}